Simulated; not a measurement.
{"formula": "Ca7SnGe2N2", "space_group": "Cmmm", "property": "Mössbauer parameters", "of": {"nucleus": "119Sn"}, "method": {"name": "r²SCAN", "program": "dft", "known_error": "In our tests its isomer shifts missed 27 measured ones by 0.12 mm/s on average, and its splittings were typically a quarter off, and too large for tin(II)."}, "notes": ["The parameters are for atoms at rest. Velocities are for the γ ray of 23.87 keV. The splitting has the sign of eQVzz, for the excited level's tabulated quadrupole moment Q of −132 mb (Stone, IAEA, INDC(NDS)-0833, 2021).", "The isomer shift is against CaSnO₃ or SnO₂, from the density at the nucleus by a straight line that is fitted to the measured shifts of 27 sites. How well it ranks similar crystals hasn't been tested.", "Spin–orbit coupling is left out, which can move the gradients at and beside Sn. In our tests it moved some heavy elements' by next to nothing, and Bi's in Bi₂Se₃ by over half."], "values": {"sites": {"Sn": {"isomer_shift_mm_per_s": 1.7, "quadrupole_splitting_mm_per_s": 0.21, "Vzz_1e21_V_per_m2": -2.52, "asymmetry": 0.33, "Vzz_axis": "along c"}}}, "structure": {"cell": {"a": 4.781, "b": 23.637, "c": 4.848}, "sites": [["Ca", "2a", 0, 0, 0], ["Ca", "4i", 0, 0.2017, 0], ["Ca", "4i", 0, 0.3994, 0], ["Ca", "4j", 0, 0.0992, 0.5], ["Sn", "2c", 0.5, 0, 0.5], ["Ge", "4j", 0, 0.2853, 0.5], ["N", "4i", 0, 0.1062, 0]], "relaxed_in": "r²SCAN", "starting_structure": "a calculated one from the Open Quantum Materials Database"}, "ground_state": {"method": "r²SCAN", "program": "dft", "energy_above_hull_meV_per_atom": 13, "magnetic_order": "none"}, "notes_on_the_results": {"notes": ["At Sn, a coarser mesh of k-points changes the quadrupole splitting by 0.01 mm/s.", "By Löwdin's projections, Sn's valence shell holds 1.38 s and 3.61 p electrons, of which the p orbital along the axis of Vzz holds 1.22 electrons, and the two across it 1.20 each on average. These counts move charge from anions to cations, so they compare only between sites with like neighbours, and to about 0.03 electron. In our tests an imbalance of under 0.2 electron followed the gradient poorly. In a few test crystals an s electron was worth about +3.6 mm/s of shift, and a p electron −0.4."]}, "run_times": {"this_property": ["r²SCAN single point with electric field gradients, 2 runs (12 atoms): 11 s (384 k-points) and 15 s (720 k-points) on 16 vCPUs (AMD EPYC).", "r²SCAN single point (12 atoms, 384 k-points): 16 s on 16 vCPUs (AMD EPYC).", "Together these used 11 vCPU-minutes."]}}